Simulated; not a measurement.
{"formula": "Cs2TlUCl6", "space_group": "Pmmn", "property": "relaxed structure and formation energy", "method": {"name": "r²SCAN+U (U = 1 eV on uranium)", "program": "dft", "known_error": "On oxides and halides of Ce and uranium in our tests, it missed measured formation enthalpies by 0.04 eV per atom on average."}, "notes": ["A learned potential took the relaxation's first steps, and DFT finished it. No distortion of lower symmetry was looked for, except any that an order of spins or orbitals brings, so the crystal may be unstable against one.", "The values with spin–orbit coupling rest on a further run, with no atom moved and the spins started along c. All the others leave it out.", "The hull is built from a list of measured and predicted phases of these elements, in the same method. Most of those were relaxed by a learned potential and then loosely by DFT, which in a few left the potential's cell as it was.", "The energies of the metals with a U, and of O₂, F₂ and Cl₂, each have a shift that is fitted to measured formation enthalpies.", "A label such as Cl1 counts that element's sites, in the structure's order.", "The formation energy is relative to bcc Cs, hcp Tl, uranium's fitted energy and Cl₂'s fitted energy.", "Our list of phases has no other structure of this formula, so none was compared.", "The moments on uranium are the spins alone, without the orbital moment, which opposes the spin and is usually as large or larger. The real moments on uranium, and their order, may be quite different, or they may vanish.", "Uranium has no stable isotope, so this crystal is radioactive.", "The formation energy isn't corrected for spin–orbit coupling.", "In our tests on UO₂, CeO₂ and CeF₃, the gap in r²SCAN+U was about 1 to 3 eV too narrow (against the measured gaps in Chen and Kaltsoyannis, J. Phys. Chem. C 126, 11426, 2022; Lukens et al., Chemical Science, 2023; and Itoh et al., Journal of Luminescence, 2009).", "With spin–orbit coupling a gap in r²SCAN+U is usually too narrow, so it needn't be nearer the real one than the gap without.", "r²SCAN+U can choose the wrong magnetic order, or give one to a crystal that really has none."], "caution": "Some of these results are doubtful; see the notes after them.", "structure": {"origin_choice": 2, "cell": {"a": 7.881, "b": 11.539, "c": 8.75}, "sites": [["Cs", "4e", 0.25, 0.0296, 0.196], ["Tl", "2a", 0.25, 0.25, 0.7092], ["U", "2b", 0.25, 0.75, 0.7865], ["Cl", "4e", 0.25, 0.5112, 0.7974], ["Cl", "4f", 0.0125, 0.25, 0.4191], ["Cl", "4f", 0.5086, 0.25, 0.9825]], "relaxed_in": "r²SCAN+U (U = 1 eV on uranium)", "before_relaxation": {"source": "a calculated one from the Alexandria database", "space_group": "Pmmn", "origin_choice": 2, "cell": {"a": 7.989, "b": 11.65, "c": 8.724}, "sites": [["Cs", "4e", 0.25, 0.0302, 0.1979], ["Tl", "2a", 0.25, 0.25, 0.7111], ["U", "2b", 0.25, 0.75, 0.7836], ["Cl", "4e", 0.25, 0.514, 0.7925], ["Cl", "4f", 0.0086, 0.25, 0.4218], ["Cl", "4f", 0.5125, 0.25, 0.9858]]}}, "values": {"formation_energy_eV_per_atom": -2.063, "energy_above_hull_meV_per_atom": 31, "band_gap_eV": 2.05, "gap_is_direct": false, "least_direct_gap_eV": 2.07, "density_g_per_cm3": 3.84, "volume_Å3_per_atom": 39.78, "magnetic_order": "ferromagnetic", "kind_of_order_is_decided_in_this_method": false, "net_moment_μB_per_formula_unit": 3.0, "band_gap_with_spin_orbit_eV": 1.51, "dimensions_of_bonding": 3, "is_polar": false, "nearest_neighbours_Å": {"U–Cl": 2.74, "Tl–Cl": 3.11, "Cs–Cl": 3.52}, "neighbours": {"Cs": "9 Cl at 3.52 to 4.06 Å", "Tl": "6 Cl (2 at 3.11, 2 at 3.14 and 2 at 3.15 Å) [TlCl₆ octahedron, angles 73 to 103°]", "U": "6 Cl (2 at 2.74, 2 at 2.76 and 2 at 2.78 Å) [UCl₆ octahedron, angles 87 to 98°]", "Cl1": "1 U at 2.76 Å, 1 Tl at 3.11 Å and 3 Cs (1 at 3.52 and 2 at 3.95 Å)", "Cl2": "1 U at 2.74 Å, 1 Tl at 3.15 Å and 2 Cs at 3.71 Å", "Cl3": "1 U at 2.78 Å, 1 Tl at 3.14 Å and 4 Cs (2 at 3.76 and 2 at 4.06 Å)"}, "lowest_mixture_of_other_formulas": [{"formula": "Cs3UCl6", "space_group": "C2/c", "share_of_atoms": 0.667, "formation_energy_eV_per_atom": -2.317, "structure_is_by_analogy": true}, {"formula": "Tl2UCl5", "space_group": "Pnma", "share_of_atoms": 0.267, "formation_energy_eV_per_atom": -1.771, "structure_is_from": "Alexandria"}, {"formula": "TlCl", "space_group": "Cmcm", "share_of_atoms": 0.067, "formation_energy_eV_per_atom": -1.166, "structure_is_from": "the Materials Project"}], "energy_above_that_mixture_meV_per_atom": 31}, "notes_on_the_results": {"notes": ["Through its 6 Cl, Tl shares corners with 6 U. Through its 6 Cl, U shares corners with 6 Tl. That count leaves out Cs.", "The magnetic order is undecided, since the lowest states are too close to rank with confidence. The spins lie 7.9 Å or more apart and hardly couple, so they would be paramagnetic at all but the lowest temperatures.", "Occupations of the f shells' natural orbitals, out of 1 for each spin, with U = 1 eV on uranium: U, majority 1.00 × 2, 0.99, 0.05 × 2, 0.04, 0.00 and minority 0.04 × 3, 0.01 × 3, 0.00. These 5f orbitals are found without spin–orbit coupling, which would mix them, so the real states are combinations of them.", "The electrons with a U may settle in several states, and this is the lowest that a search found in this cell.", "The band gap is indirect, from the zone-boundary point k = (0, 0.5, 0.5) to the zone-boundary point k = (0.5, 0.5, 0). Both edges of the gap belong to the majority spin. The least direct gap within one spin lies at the zone-boundary point k = (0.5, 0.5, 0). Here k is in the reciprocal axes of the conventional cell."]}, "run_times": {"relaxation_and_ground_state": ["The learned potential PET-OMat, first guess at the structure, which DFT may not use (20 atoms): 7 s on 4 vCPUs (Intel Xeon).", "r²SCAN+U single point, 10 runs: from 39 s (20 atoms, 8 k-points, spin-polarised, light settings) to 2.2 min (20 atoms, 18 k-points, spin-polarised) on 4 vCPUs (Intel Xeon), summing to 12 min.", "r²SCAN+U single point, 2 runs (40 atoms, spin-polarised, light settings): 31 s (9 k-points) and 33 s (4 k-points) on 16 vCPUs (Intel Xeon).", "r²SCAN+U search for the lowest filling of the orbitals, 2 runs (20 atoms, 4 k-points, spin-polarised, light settings): 30 s to 9.7 min each on 4 vCPUs (Intel Xeon).", "r²SCAN+U relaxation, 3 runs (20 atoms, spin-polarised): from 2.3 min (18 k-points, 7 steps) to 3.1 min (72 k-points, 2 steps) on 16 vCPUs (Intel Xeon), summing to 8.4 min.", "r²SCAN+U single point with band energies, 4 runs (20 atoms, spin-polarised): from 37 s (8 k-points, bands at 13 k-points) to 2.1 min (72 k-points, bands at 49 k-points) on 16 vCPUs (Intel Xeon), summing to 5.4 min.", "r²SCAN+U+SOC single point with band energies (20 atoms, 8 k-points, bands at 13 k-points): 6.4 min on 16 vCPUs (Intel Xeon).", "r²SCAN+U+SOC single point with band energies (20 atoms, 8 k-points, with a search for the band edges over many further k-points): 18 min on 32 vCPUs (Intel Xeon).", "Together these used 17 vCPU-hours."]}}